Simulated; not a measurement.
{"formula": "InAl2P3", "space_group": "Cc", "property": "point defect", "of": {"defect": "In on Al's site", "site": ["Al", "4a", 0.0007, 0.2535, 0.5006]}, "method": {"name": "r²SCAN supercell at one k-point, searched from several starting structures in PBEsol, corrected for its size, and set against HSE06's band edges", "program": "VASP 6.6.1, with our DFT code for the band edges and the permittivity, and pydefect 0.10.1 for the correction", "known_error": "This sort of defect wasn't checked systematically, but donors' levels deeper than 0.1 eV were 0.4 eV from measured ones on average, and anion vacancies' 0.6 eV; formation energies were 0.5 eV off for Schottky and Frenkel pairs, nearly all in halides, and a like calculation of neutral oxygen vacancies was 0.8 eV off."}, "notes": ["An electron that might trap itself beside it wasn't sought. Only the nearest neighbours are listed, so longer bonds may be left out.", "The remaining notes are on the crystal's structure and ground state.", "The gap in r²SCAN is typically 20 to 30% too narrow, by our tests."], "caution": "Some of these results are doubtful; see the notes after them.", "values": {"host_band_gap_eV": 2.32, "stable_charges": [0], "transition_levels": [], "formation_energy_with_fermi_level_at_valence_band_top_eV": {"0": 0.07}, "formation_energy_with_fermi_level_in_mid_gap_eV": 0.07, "growth_for_these_energies": {"favours_the_defect": "most", "chemical_potentials_from_elements_at_0_K_eV": {"In": 0.0, "Al": -0.74}, "in_equilibrium_with": ["solid AlP from the Materials Project", "solid InP from the Materials Project"]}}, "structure": {"cell": {"a": 6.87, "b": 11.917, "c": 6.865, "beta": 109.34}, "sites": [["In", "4a", 0, 0.0863, 0], ["Al", "4a", 0.0002, 0.4172, 1], ["Al", "4a", 0.0007, 0.2535, 0.5006], ["P", "4a", 0.1067, 0.4179, 0.3672], ["P", "4a", 0.1331, 0.2609, 0.869], ["P", "4a", 0.137, 0.093, 0.3906]], "relaxed_in": "r²SCAN", "starting_structure": "a calculated one from the Alexandria database"}, "ground_state": {"method": "r²SCAN", "program": "our DFT code", "energy_above_hull_meV_per_atom": 3, "magnetic_order": "none"}, "notes_on_the_results": {"notes": ["Charges from +2 to −2 were calculated, in a supercell of 48 atoms whose images lie 10.5 Å apart. There, at one mean-value k-point, away from Γ, VASP relaxed 15 defect structures with PBEsol, and then, with r²SCAN, the best at each charge that the defect held. A relaxation stops, often at its first step in the second functional, once it is predicted to gain under 4 meV more in the first or 8 meV in the second, and that gain is counted. One that runs out of steps may have up to 50 meV left. The size correction (after Kumagai and Oba) uses a static permittivity of 10.4 to 10.5 by axis. Of two sites it is on the one that is lowest at a charge of 0, by 0.03 eV in PBEsol. Its other charges were started only there, and on another site its levels may differ.", "Aligned by the mean electrostatic potential, HSE06's valence-band top lies 0.29 eV below r²SCAN's, and its conduction-band bottom 0.06 eV above r²SCAN's, whose gap is 1.96 eV with the supercell's settings. Unless it is said below, a deep level stays put while those edges move, so its depth changes by that edge's shift.", "The defect is neutral at every Fermi level, with no level in the gap.", "At a charge of 0, it has 4 P at 2.52 to 2.55 Å, where Al had 4 P at 2.36 to 2.39 Å.", "These energies put the crystal 3 meV per atom above its competing phases of other formulas, which is within the functional's error, so it is taken as level with them, which narrows the chemical potentials' range or fixes them.", "With the Fermi level at the valence-band top, the formation energy is 1.97 eV at a charge of +2. By these runs that charge is never stable, and in a larger cell the defect may not keep it."]}, "run_times": {"this_property": ["Our DFT code, r²SCAN single point (12 atoms, 36 k-points): 9 s on 4 vCPUs (Intel Xeon 6975P-C).", "Our DFT code, HSE06 single point (12 atoms, 36 k-points): 42 s on 16 vCPUs (AMD EPYC).", "Our DFT code, r²SCAN single point with band energies (12 atoms, 80 k-points, bands at 4 k-points): 13 s on 4 vCPUs (Intel Xeon Platinum 8375C).", "Our DFT code, r²SCAN DFPT Γ-point phonons, permittivity and Born charges with their ground state (12 atoms, 4×4×4 k-mesh, 6×6×6 k-mesh for the density and further k-points of its own for the field's response): 7 s on one H100 GPU.", "pydefect, finite-size charge corrections, 13 runs: 2 s each on 4 vCPUs, summing to 26 s.", "Its runs, timed or not, include those on the perfect crystal, and any on an element, but not those behind its hull of competing phases."]}}